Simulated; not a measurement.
{"material": "amorphous SiO₂/largely crystalline HfO₂ with an oxide layer of 75% Na and 25% Ti", "family": "dipole layers between amorphous silica and largely crystalline hafnia", "design": {"dopant": "Ti", "codopant": "Na", "share": 75}, "added_cations_1e14_per_cm2": {"Na": 5.44, "Ti": 1.81}, "method": "Learned potentials made this structure. NEP89 quenched the two films, and PET-MAD relaxed them, and then, with every mass set to 25 u, melted the middle of the stack at 5000 K, held it at 3200 K for 4.5 ps, cooled it to 1400 K in 9 ps and then to 100 K, and relaxed it. r²SCAN at 500 eV (PAW, Γ point, dipole correction) then relaxed it for up to 12 steps, towards 0.12 eV/Å. Atoms tagged 0 stayed where the potentials put them, and those tagged 2 moved as one body. The undoped stacks' and crystalline oxides' values were calculated beforehand in the DFT code, with the same PAW files. A threshold shift is the vacuum step of a blank, which is the same stack with a layer of HfO₂, less this stack's.", "check_against_measurements": "This method missed its check: for six elements, differences between mean shifts were 0.32 V off, where 0.25 was allowed and predicting no change gives 0.44. That supports a large change's direction, and not its size. The other quantities are unchecked. No measured shift was compared for Na. Measured with Ti alone, in other stacks: about +0.25 V for 1 nm of its oxide (Maeng et al., Applied Physics Letters 96, 082905, 2010).", "limits": "There is no silicon channel, gate metal or fixed charge, and the layer was put at the interface by hand. The potentials have no explicit long-range electrostatics. PET-MAD's energies favour large dipoles more than r²SCAN's do, so it probably exaggerates differences between layers. The slab's free faces can set its gap. The melt's height is fixed by an assumed volume for each oxide, which the added thickness mostly repeats.", "note": "This is one small glass. Its step scatters from glass to glass by 0.6 to 1.2 V, depending on the layer, so only the mean of many is a prediction. A state's shares are as the DFT code divides it among the atoms, and another division would give other shares.", "zero_of_the_shifts": "The blank only adds HfO₂ to HfO₂, which should shift nothing, yet its vacuum step lies 0.26 ± 0.05 V from that of the stack with no layer, for an unknown cause. So the zero of these shifts is unsure by about that much, and those from the blank were mostly more negative than the measured ones.", "threshold_shift_of_all_cells_V": {"mean": -1.309, "standard_error": 0.075, "cells": 128, "mean_from_the_stack_with_no_layer": -1.045}, "r2SCAN": {"vacuum_step_hafnia_less_silica_eV": 0.871, "slab_gap_eV": 3.457, "highest_filled_state_shares": {"O": 0.95, "Si": 0.0, "Hf": 0.05, "Na": 0.0, "Ti": 0.0}, "lowest_empty_state_shares": {"O": 0.66, "Si": 0.28, "Hf": 0.0, "Na": 0.05, "Ti": 0.01}, "threshold_shift_V": -1.755, "largest_force_left_eV_per_angstrom": 0.106, "dopants": {"Na": {"effective_coordination_number": 3.79, "oxygen_bond_angstrom": 2.387, "share_of_its_oxygens_on_Si": 0.41, "share_of_its_oxygens_on_Hf": 0.64}, "Ti": {"effective_coordination_number": 4.58, "oxygen_bond_angstrom": 1.886, "share_of_its_oxygens_on_Si": 0.1, "share_of_its_oxygens_on_Hf": 0.9}}, "Si_O_Si_bridges": 47, "oxygens_on_one_Si": 3, "O_O_bonds": 0}, "structure_from_the_learned_potentials": {"cell_angstrom": [10.5, 10.5, 28.0], "elements": "O Si O O O O Si O O O Si O O Si O O Si Si Si O O Si O O O Si Si O Si O O O Si O O Si Si O O Si O Si O Si O O O O Si Si O O Si O O Si O O Si O O O O O O O Si O O O Si O O O Hf O O O O O Hf O O Hf O O Hf O O O Hf O O O Hf O O O Hf O Hf O O O O O O O O O O O Hf O O Hf Hf Hf O O Hf O O Hf Hf Hf Hf Hf Hf Hf O O O Hf Hf Hf O O O O O O Hf O Na Na Na Ti Na O Na O O O O O O Na Ti", "tags": "010010001011001101110100101100110100100110001000000100100001011101101111112212221112112212212112212111222112122222112122222121222111111121111212111111111111111", "positions_angstrom": [[7.891, 5.193, 6.22], [9.381, 1.666, 10.274], [6.822, 0.282, 7.95], [1.609, 0.13, 7.901], [1.779, 2.08, 10.116], [0.536, 1.276, 5.779], [8.693, 3.921, 6.885], [8.406, 7.182, 7.922], [0.201, 9.267, 12.982], [0.491, 7.145, 7.814], [8.883, 4.595, 10.022], [7.836, 1.703, 9.758], [2.058, 3.404, 5.271], [9.74, 7.282, 8.86], [9.669, 6.032, 9.986], [7.078, 8.784, 9.652], [4.563, 2.6, 8.159], [2.663, 7.899, 11.249], [3.441, 5.172, 12.637], [7.37, 4.754, 10.674], [5.439, 8.671, 7.654], [10.187, 9.223, 11.333], [3.94, 5.146, 5.132], [1.858, 6.798, 5.541], [2.617, 4.803, 9.496], [4.308, 0.776, 5.83], [6.032, 5.656, 10.929], [1.323, 8.707, 10.978], [6.03, 9.64, 8.804], [7.02, 7.79, 5.748], [6.297, 9.638, 11.927], [4.369, 0.925, 12.324], [7.302, 1.797, 8.216], [9.873, 8.674, 9.652], [4.41, 7.724, 5.386], [0.564, 7.515, 6.218], [7.226, 8.512, 11.248], [9.622, 7.086, 5.59], [4.414, 2.258, 5.082], [2.773, 3.384, 10.334], [9.841, 0.416, 11.185], [1.221, 1.483, 8.703], [6.127, 2.892, 8.257], [3.434, 6.524, 5.868], [2.711, 6.514, 12.082], [3.928, 3.719, 7.204], [5.436, 10.142, 5.473], [4.317, 1.161, 7.422], [8.194, 6.815, 6.341], [3.628, 3.622, 5.616], [8.135, 2.38, 6.932], [3.188, 7.414, 9.766], [0.884, 2.815, 6.2], [3.536, 6.479, 7.478], [10.136, 1.4, 8.858], [1.424, 10.497, 6.279], [8.848, 4.271, 8.445], [2.868, 0.084, 5.542], [5.616, 8.594, 6.037], [9.579, 3.269, 10.749], [0.703, 9.109, 5.96], [6.492, 7.076, 11.522], [2.832, 3.816, 11.895], [4.843, 10.156, 9.819], [10.112, 3.799, 6.111], [4.114, 2.722, 9.695], [3.612, 6.023, 9.044], [1.507, 2.741, 7.716], [5.134, 5.705, 9.558], [8.715, 8.531, 11.78], [4.804, 10.142, 11.541], [3.762, 8.901, 11.908], [1.705, 5.742, 16.884], [10.198, 7.57, 17.196], [10.109, 0.628, 21.389], [8.362, 10.011, 21.102], [10.175, 3.168, 18.555], [6.61, 9.689, 22.914], [8.36, 7.288, 20.91], [8.357, 2.038, 20.903], [3.07, 10.079, 17.578], [0.78, 6.44, 14.415], [1.895, 8.473, 15.49], [4.859, 8.542, 22.491], [10.034, 6.01, 19.238], [10.02, 0.65, 19.208], [1.358, 8.544, 22.495], [1.358, 4.765, 21.105], [7.023, 8.022, 16.78], [4.858, 10.012, 21.099], [8.358, 3.289, 22.489], [8.174, 2.47, 16.831], [8.36, 4.763, 21.102], [1.304, 0.689, 17.289], [8.441, 6.836, 18.154], [3.11, 1.997, 22.858], [3.114, 7.248, 22.867], [8.001, 5.358, 16.856], [6.609, 5.877, 21.393], [3.157, 0.788, 19.198], [6.632, 9.375, 18.433], [5.051, 4.714, 17.732], [4.857, 4.764, 21.103], [6.606, 7.249, 22.862], [6.608, 1.997, 22.856], [3.102, 6.225, 19.218], [3.864, 0.228, 15.841], [4.855, 7.289, 20.907], [1.635, 8.786, 18.352], [4.857, 2.038, 20.902], [10.105, 1.996, 22.861], [1.358, 10.013, 21.102], [3.108, 0.628, 21.387], [1.356, 7.291, 20.912], [2.796, 3.348, 18.524], [8.417, 2.125, 18.767], [8.36, 8.541, 22.493], [1.298, 2.082, 18.798], [3.108, 9.69, 22.915], [1.355, 2.04, 20.905], [4.857, 3.289, 22.488], [10.11, 9.688, 22.918], [10.106, 7.246, 22.871], [1.238, 6.8, 18.556], [10.108, 5.879, 21.396], [5.676, 0.999, 15.648], [1.357, 3.291, 22.491], [6.611, 0.626, 21.387], [3.108, 5.879, 21.395], [6.745, 3.815, 16.799], [8.61, 8.914, 18.626], [6.849, 3.422, 18.915], [6.812, 0.662, 19.331], [10.327, 9.636, 17.738], [4.713, 6.711, 18.136], [4.723, 2.975, 18.964], [6.608, 4.437, 22.916], [6.575, 6.84, 19.025], [5.959, 2.929, 15.059], [3.339, 5.235, 14.226], [4.102, 6.916, 16.258], [10.108, 4.436, 22.918], [10.447, 8.237, 14.609], [3.107, 4.437, 22.918], [2.644, 10.295, 13.795], [5.739, 7.346, 14.673], [3.148, 9.144, 8.481], [7.774, 9.225, 15.543], [3.454, 3.988, 16.234], [8.46, 7.889, 14.542], [10.115, 4.471, 16.595], [9.592, 9.836, 15.881], [6.526, 10.042, 14.515], [4.649, 8.883, 18.215], [5.048, 5.054, 12.117], [5.152, 2.053, 17.358], [6.975, 0.058, 16.898], [5.58, 2.748, 12.702], [2.328, 6.649, 15.41]]}, "structure_after_r2SCAN": {"cell_angstrom": [10.5, 10.5, 28.0], "elements": "O Si O O O O Si O O O Si O O Si O O Si Si Si O O Si O O O Si Si O Si O O O Si O O Si Si O O Si O Si O Si O O O O Si Si O O Si O O Si O O Si O O O O O O O Si O O O Si O O O Hf O O O O O Hf O O Hf O O Hf O O O Hf O O O Hf O O O Hf O Hf O O O O O O O O O O O Hf O O Hf Hf Hf O O Hf O O Hf Hf Hf Hf Hf Hf Hf O O O Hf Hf Hf O O O O O O Hf O Na Na Na Ti Na O Na O O O O O O Na Ti", "tags": "010010001011001101110100101100110100100110001000000100100001011101101111112212221112112212212112212111222112122222112122222121222111111121111212111111111111111", "positions_angstrom": [[7.891, 5.193, 6.22], [9.376, 1.663, 10.284], [6.822, 0.282, 7.95], [1.609, 0.13, 7.901], [1.787, 2.055, 10.108], [0.536, 1.276, 5.779], [8.693, 3.921, 6.885], [8.406, 7.182, 7.922], [0.07, 9.184, 13.027], [0.491, 7.145, 7.814], [8.868, 4.601, 10.024], [7.837, 1.708, 9.752], [2.058, 3.404, 5.271], [9.74, 7.282, 8.86], [9.667, 6.029, 9.974], [7.089, 8.76, 9.601], [4.563, 2.6, 8.159], [2.654, 7.873, 11.238], [3.407, 5.13, 12.607], [7.346, 4.774, 10.643], [5.439, 8.671, 7.654], [10.172, 9.211, 11.367], [3.94, 5.146, 5.132], [1.858, 6.798, 5.541], [2.589, 4.767, 9.456], [4.308, 0.776, 5.83], [6.0, 5.664, 10.918], [1.361, 8.787, 11.07], [6.03, 9.64, 8.804], [7.02, 7.79, 5.748], [6.34, 9.73, 11.797], [4.275, 0.862, 12.301], [7.302, 1.797, 8.216], [9.939, 8.658, 9.658], [4.41, 7.724, 5.386], [0.564, 7.515, 6.218], [7.202, 8.512, 11.208], [9.622, 7.086, 5.59], [4.414, 2.258, 5.082], [2.766, 3.364, 10.311], [9.829, 0.409, 11.192], [1.221, 1.483, 8.703], [6.127, 2.892, 8.257], [3.434, 6.524, 5.868], [2.69, 6.472, 12.039], [3.928, 3.719, 7.204], [5.436, 10.142, 5.473], [4.317, 1.161, 7.422], [8.194, 6.815, 6.341], [3.628, 3.622, 5.616], [8.135, 2.38, 6.932], [3.066, 7.39, 9.723], [0.884, 2.815, 6.2], [3.536, 6.479, 7.478], [10.138, 1.404, 8.864], [1.424, 10.497, 6.279], [8.848, 4.271, 8.445], [2.868, 0.084, 5.542], [5.616, 8.594, 6.037], [9.56, 3.27, 10.746], [0.703, 9.109, 5.96], [6.437, 7.098, 11.471], [2.812, 3.782, 11.859], [4.825, 10.154, 9.789], [10.112, 3.799, 6.111], [4.118, 2.713, 9.692], [3.567, 6.01, 9.037], [1.507, 2.741, 7.716], [5.087, 5.708, 9.553], [8.692, 8.482, 11.71], [4.79, 10.109, 11.524], [3.837, 8.8, 11.833], [1.312, 5.437, 16.644], [9.768, 7.222, 16.924], [9.678, 0.235, 21.155], [7.93, 9.619, 20.868], [9.821, 2.792, 18.383], [6.178, 9.297, 22.68], [7.929, 6.895, 20.676], [7.926, 1.646, 20.668], [2.603, 9.592, 17.287], [0.646, 6.339, 14.138], [1.55, 8.283, 15.586], [4.427, 8.15, 22.257], [9.583, 5.638, 18.97], [9.587, 0.276, 18.979], [0.927, 8.151, 22.26], [0.926, 4.373, 20.87], [6.614, 7.691, 16.559], [4.427, 9.62, 20.865], [7.927, 2.897, 22.254], [7.844, 2.203, 16.631], [7.928, 4.37, 20.868], [0.873, 0.27, 17.05], [7.992, 6.498, 17.936], [2.678, 1.604, 22.624], [2.682, 6.856, 22.633], [7.496, 5.08, 16.546], [6.177, 5.484, 21.159], [2.704, 0.344, 18.938], [6.205, 9.136, 18.14], [4.634, 4.385, 17.545], [4.425, 4.372, 20.869], [6.174, 6.856, 22.628], [6.176, 1.605, 22.622], [2.631, 5.802, 19.026], [3.459, -0.086, 15.643], [4.424, 6.897, 20.673], [1.154, 8.41, 18.248], [4.425, 1.646, 20.668], [9.674, 1.603, 22.627], [0.927, 9.621, 20.868], [2.677, 0.235, 21.153], [0.924, 6.899, 20.678], [2.414, 2.937, 18.29], [8.05, 1.818, 18.566], [7.929, 8.149, 22.259], [0.94, 1.658, 18.569], [2.676, 9.297, 22.68], [0.924, 1.648, 20.67], [4.426, 2.897, 22.254], [9.679, 9.296, 22.684], [9.675, 6.854, 22.636], [0.801, 6.44, 18.366], [9.677, 5.487, 21.162], [5.244, 0.687, 15.347], [0.926, 2.899, 22.256], [6.179, 0.234, 21.152], [2.676, 5.487, 21.161], [6.332, 3.452, 16.596], [8.137, 8.547, 18.404], [6.454, 3.079, 18.701], [6.371, 0.355, 19.089], [9.89, 9.282, 17.556], [4.314, 6.357, 18.132], [4.349, 2.593, 18.737], [6.176, 4.045, 22.682], [6.195, 6.282, 18.881], [5.648, 2.621, 14.806], [3.258, 5.109, 14.178], [3.737, 6.672, 16.237], [9.676, 4.044, 22.684], [10.118, 7.977, 14.54], [2.675, 4.045, 22.684], [2.231, 10.04, 13.717], [5.712, 6.356, 14.933], [3.137, 9.187, 8.55], [7.334, 8.871, 15.289], [2.97, 3.714, 16.142], [8.164, 7.563, 14.313], [9.649, 4.073, 16.47], [9.126, 9.531, 15.716], [6.083, 9.673, 14.277], [4.257, 8.531, 18.067], [5.025, 5.04, 12.1], [4.806, 1.76, 17.075], [6.56, -0.225, 16.605], [5.487, 2.684, 12.573], [2.077, 6.446, 15.334]]}, "run_times": ["melt and quench of 2 cells with the learned potential PET-MAD, 64 runs (159 atoms): 2,550 to 6,234 s each on 4 vCPUs (AMD EPYC, Intel Xeon).", "r²SCAN relaxation, 128 runs (159 atoms): 99 to 938 s each on 16 vCPUs (AMD EPYC, Intel Xeon).", "HSE06 single point, 4 runs (159 atoms): 542 to 815 s each on 16 vCPUs (AMD EPYC, Intel Xeon)."]}